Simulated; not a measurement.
{"formula": "Rb2YPaSe4", "space_group": "P2/m", "property": "orbital make-up of the electronic states", "method": {"name": "r²SCAN+rVV10, with Löwdin's projections of the states", "program": "our DFT code", "known_error": "In our tests on 61 crystals, our DFT code and VASP agreed within 0.05 eV on a centre and 1 point on a share nine times in ten, but another choice of orbitals often changes a share by 10 to 60% of itself, and typically moves a centre by 0.1 eV, or by 0.3 for an early metal's d and 0.7 for a metal's p."}, "notes": ["Our DFT code projects the states on free atoms' orbitals, made orthogonal by Löwdin's method, and our own script averages over energy, so counts and shares are approximate.", "A shell's centre is the mean energy of the middle 80% of its filled states, over all its element's atoms, and its marks are the means around their 10% and 90% points. Its count includes its share of the bonds, so a formally empty shell has one too.", "Energies are from the Fermi level, and states are counted down to −12 eV, or −17 for Rb 4p, Y 4d, Pa 6d and Se 4p. A shell may have gaps between its marks, so its centre is a mean and needn't be a level. Weight in a distant band can pull a mark far out, and the centre too.", "In reality the 5f states of Pa are much changed by spin–orbit coupling and by correlation, which are left out, so their figures are only a rough guide.", "Densities of states are of both spins, and are converged to about 5%, except beside narrow peaks and in dips. Those at the Fermi level are averaged over about 0.1 eV, so beside a steep edge they take in its tail.", "The empty d shell of Rb isn't projected on, though those of Ca, Sr and Ba are. So the other atoms' figures take in part of that weight, and can read up to about a fifth higher than they would beside one of those three.", "The rest of the states lies in shells that aren't named, such as most elements' outer s, or in no orbital, as between the atoms. Most metals' empty p shells aren't projected on, so their neighbours' counts and shares take in part of that weight.", "The d shells of Y and Pa are wide enough to take in part of the neighbours' states, so their weight in the filled states and at the Fermi level can be too high.", "These states are calculated without spin–orbit coupling, which would split Rb 4p and Se 4p.", "The remaining notes are on the crystal's structure and ground state.", "Few compounds of Pa have been made, so a missing competing phase is likelier than usual.", "A partly filled 5f shell has several states in r²SCAN, and a calculation can end in one that is up to 0.1 eV per atom above the lowest, with another gap and another ranking of the magnetic orders.", "r²SCAN puts the filled 5f levels of protactinium too high and the empty ones too low, which can close a gap.", "r²SCAN+rVV10 can give a metal moments that are too large, or that the real one lacks, and can choose the wrong order."], "caution": "The crystal's structure or ground state is in some doubt; see the notes after the results.", "values": {"filled_shells": {"Rb 4p": {"electrons_per_atom": 6.0, "centre_eV": -12.74, "lower_mark_eV": -13.2, "upper_mark_eV": -12.5}, "Y 4d": {"electrons_per_atom": 1.8, "centre_eV": null, "lower_mark_eV": null, "upper_mark_eV": -2.3}, "Pa 6d": {"electrons_per_atom": 2.4, "centre_eV": null, "lower_mark_eV": null, "upper_mark_eV": -1.0}, "Pa 5f": {"electrons_per_atom": 1.9, "centre_eV": -0.85, "lower_mark_eV": -3.5, "upper_mark_eV": 0.0}, "Se 4p": {"electrons_per_atom": 4.8, "centre_eV": -3.86, "lower_mark_eV": -4.9, "upper_mark_eV": -3.0}}, "states_at_the_fermi_level_per_eV_per_atom": 0.43, "mean_states_per_eV_per_atom_in_ranges_from_the_fermi_level": {"−1.5 to 0 eV": 0.16, "−0.3 to 0 eV": 0.66, "0 to 0.3 eV": 0.24, "0 to 1.5 eV": 0.87}, "shares_at_the_fermi_level_percent": {"Pa 5f": 59, "Pa 6d": 21, "Y 4d": 9, "Se 4p": 4, "the rest": 7}, "states_at_the_fermi_level_per_eV_per_atom_of_its_element": {"Y 4d": 0.32, "Pa 6d": 0.71, "Pa 5f": 2.05, "Se 4p": 0.035}}, "structure": {"cell": {"a": 7.354, "b": 4.19, "c": 8.3, "beta": 106.8}, "sites": [["Rb", "1a", 0, 0, 0], ["Rb", "1e", 0.5, 0.5, 0], ["Y", "1f", 0, 0.5, 0.5], ["Pa", "1g", 0.5, 0, 0.5], ["Se", "2m", 0.2301, 0, 0.6998], ["Se", "2n", 0.2603, 0.5, 0.2968]], "relaxed_in": "r²SCAN+rVV10", "starting_structure": "a calculated one from the Alexandria database"}, "ground_state": {"method": "r²SCAN+rVV10", "program": "our DFT code", "energy_above_hull_meV_per_atom": 30, "magnetic_order": "antiferromagnetic"}, "notes_on_the_results": {"notes": ["Part of Y 4d lies far down, among the s bands, which pull its lower mark down to −12.0 eV, and can pull its centre too, which comes out at −4.62 eV, so neither is given as a value.", "Part of Pa 6d lies far down, among the s bands, which pull its lower mark down to −13.5 eV, and can pull its centre too, which comes out at −4.90 eV, so neither is given as a value.", "Within 1.5 eV of the Fermi level the density of states, per eV and atom and averaged over about 0.1 eV, is highest (2.03) at the upper end of that range. Unaveraged, it is under 0.002, as in a gap or a very light band, from about −2.61 to −0.41 eV.", "The remaining notes are on the crystal's structure and ground state.", "The ground state's moments on protactinium are the spins alone, without the orbital moments that spin–orbit coupling brings. The real moments on protactinium, and their order, may be quite different, or they may vanish."]}, "run_times": {"this_property": ["Our DFT code, r²SCAN+rVV10 single point with density of states (16 atoms, 135 k-points, 720-point k-mesh for the density of states, spin-polarised): 6.5 min on 16 vCPUs (Intel Xeon)."]}}